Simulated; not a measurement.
{"formula": "CrTiBr6", "space_group": "C2/c", "property": "electric field gradients and quadrupole couplings", "method": {"name": "r²SCAN+U+rVV10 (U = 1 eV on Cr and 1.4 eV on Ti)", "program": "dft", "known_error": "In our tests on 74 crystals, none a known magnet or with a U, 83 quadrupole couplings lay typically 10% from the measured ones, but small ones can be far off, and in four salts with nearly degenerate d orbitals Fe's Mössbauer splittings were mostly 1.6 to 3 times too large."}, "notes": ["The gradients are for atoms at rest. Vzz is the tensor's principal value of largest size. A coupling is the size of eQVzz/h, for the isotope's tabulated quadrupole moment Q (Stone, IAEA, INDC(NDS)-0833, 2021). A site's number counts its element's sites in the structure's order.", "The gradients are those of the magnetic state, whose order, uneven filling of the orbitals or slight distortion can give a site a gradient or an asymmetry that the structure's symmetry forbids. Where it makes a site's atoms differ, the largest is given. An NQR line leaves out the hyperfine field of that order, which would split it.", "The remaining notes are on the crystal's structure and ground state.", "The crystal's structure is within 0.1 Å of space group P-31c.", "In our tests on five chlorides and bromides, the gap in r²SCAN with a U was up to 1.5 eV too narrow.", "r²SCAN+U+rVV10 can choose the wrong magnetic order, or give one to a crystal that really has none.", "With a U, an order of the d orbitals can distort a crystal far more than it really does."], "caution": "The crystal's structure or ground state is in some doubt; see the notes after the results.", "structure": {"cell": {"a": 6.452, "b": 11.166, "c": 12.356, "beta": 90.22}, "sites": [["Cr", "4e", 0, 0.0022, 0.25], ["Ti", "4e", 0, 0.6673, 0.25], ["Br", "8f", 0.1498, 0.1614, 0.8675], ["Br", "8f", 0.17, 0.1556, 0.3692], ["Br", "8f", 0.1814, 0.4911, 0.8678]], "relaxed_in": "r²SCAN+U+rVV10 (U = 1 eV on Cr and 1.4 eV on Ti)", "starting_structure": "a calculated one, made by putting other elements into a structure from the Materials Project or the Crystallography Open Database and relaxing it with the learned potential PET-OMat"}, "values": {"sites": {"Cr": {"Vzz_1e21_V_per_m2": 0.55, "asymmetry": 0.01, "isotope": "53Cr", "quadrupole_coupling_size_MHz": 2.0, "highest_NQR_line_MHz": 0.999}, "Ti": {"Vzz_1e21_V_per_m2": 8.33, "asymmetry": 0.18, "isotope": "49Ti", "quadrupole_coupling_size_MHz": 49.7, "highest_NQR_line_MHz": 10.6}, "Br1": {"Vzz_1e21_V_per_m2": -23.2, "asymmetry": 0.56, "Vzz_axis": "at 90° to its shortest bond (to Cr)", "isotope": "79Br", "quadrupole_coupling_size_MHz": 173, "highest_NQR_line_MHz": 90.9}, "Br2": {"Vzz_1e21_V_per_m2": -23.1, "asymmetry": 0.69, "Vzz_axis": "at 89° to its shortest bond (to Cr)", "isotope": "79Br", "quadrupole_coupling_size_MHz": 173, "highest_NQR_line_MHz": 93.0}, "Br3": {"Vzz_1e21_V_per_m2": -21.2, "asymmetry": 0.66, "Vzz_axis": "at 89° to its shortest bond (to Cr)", "isotope": "79Br", "quadrupole_coupling_size_MHz": 158, "highest_NQR_line_MHz": 84.8}}}, "ground_state": {"method": "r²SCAN+U+rVV10", "program": "dft", "energy_above_hull_meV_per_atom": 6, "magnetic_order": "antiferromagnetic", "kind_of_order_is_decided_in_this_method": false}, "notes_on_the_results": {"notes": ["By Löwdin's projections, Br1's p orbital along the axis of Vzz holds 1.92 electrons, and the two across it 1.73 each on average; Br2's p orbital along the axis of Vzz holds 1.92 electrons, and the two across it 1.73 each on average; Br3's p orbital along the axis of Vzz holds 1.90 electrons, and the two across it 1.73 each on average. These counts move charge from anions to cations, so they compare only between sites with like neighbours, and to about 0.03 electron. In our tests an imbalance of under 0.2 electron followed the gradient poorly.", "The remaining notes are on the crystal's structure and ground state.", "The crystal's relaxation began in space group P-31c with 16 atoms in the primitive cell, and didn't keep that symmetry.", "The electrons with a U may settle in several states, and this is the lowest that a search found in this cell."]}, "run_times": {"this_property": ["r²SCAN+U+rVV10 single point with electric field gradients (32 atoms, 54 k-points, spin-polarised): 79 s on 16 vCPUs (Intel Xeon).", "r²SCAN+U+rVV10 single point (32 atoms, 54 k-points, spin-polarised): 2.0 min on 16 vCPUs (Intel Xeon).", "Together these used 54 vCPU-minutes."]}}